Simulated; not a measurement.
{"formula": "BaSrP2O7", "space_group": "Pnma", "property": "refractive index and optical absorption", "method": {"name": "r²SCAN by independent particles, moved to HSE06's gap, without excitons, local fields, phonons or spin–orbit coupling", "program": "dft", "known_error": "In our tests on 54 crystals with direct gaps over 1.2 eV, it missed the refractive index measured below the gap by 3% on average, while Abbe numbers were about a quarter too high, and absorption near the edge was often only half the measured."}, "notes": ["The onsets share the error of HSE06's gap. In our tests on 19 crystals other than halides to which it gave over 6 eV, HSE06 missed the measured gap, mostly an edge of absorption, by 0.65 eV on average, and was usually too narrow.", "The remaining notes are on the crystal's structure and ground state.", "The gap in r²SCAN is typically 20 to 30% too narrow, by our tests."], "values": {"refractive_index_at_long_wavelengths": 1.61, "electronic_permittivity": 2.59, "refractive_index_at_589_nm": 1.62, "birefringence_at_long_wavelengths": 0.002, "birefringence_at_589_nm": 0.002, "abbe_number": 76, "onset_of_direct_absorption_at_1_per_μm_eV": 7.88, "onset_above_band_gap_eV": 0.89, "onset_of_direct_absorption_at_10_per_μm_eV": 8.85, "direct_absorption_at_589_nm_per_μm": 0, "efficiency_of_an_ideal_solar_cell_0.5_μm_thick_by_direct_absorption_percent": 0.0}, "structure": {"cell": {"a": 9.104, "b": 5.592, "c": 13.399}, "sites": [["Ba", "4c", 0.1571, 0.25, 0.2406], ["Sr", "4c", 0.1321, 0.25, 0.9115], ["P", "4c", 0.044, 0.25, 0.6787], ["P", "4c", 0.2884, 0.25, 0.5333], ["O", "4c", 0.1204, 0.25, 0.5699], ["O", "4c", 0.2826, 0.25, 0.4203], ["O", "4c", 0.3806, 0.25, 0.8419], ["O", "8d", 0.0932, 0.0275, 0.7353], ["O", "8d", 0.1354, 0.5254, 0.0724]], "relaxed_in": "r²SCAN", "starting_structure": "a guess, made by putting other elements into another crystal's structure, and relaxing or resizing it with learned potentials"}, "ground_state": {"method": "r²SCAN", "program": "dft", "energy_above_hull_meV_per_atom": 0, "magnetic_order": "none"}, "notes_on_the_results": {"notes": ["Every transition is moved up by 1.10 eV, which makes the least direct gap 6.99 eV, as in HSE06. That is also its band gap.", "The transition across r²SCAN's least direct gap, at Γ, is forbidden or nearly so: its Kane energy 2|p|²/m is under 0.01 eV. The first transition at that point whose mean Kane energy is 1 eV or more lies 1.50 eV higher.", "Direct absorption that is under 1 per μm, but can still matter in a thick piece, begins at the least direct gap of 6.99 eV.", "Some polarisation reaches 1 per μm at 7.64 eV, and at 8.10 eV all of them do, a spread of 0.45 eV. By axis, it is first reached at 8.08 eV along a, 7.64 eV along b and 8.10 eV along c.", "Up to 14 eV, the mean ε₂, smoothed by 0.1 eV, has a peak of 3.6 at 10.8 eV."]}, "run_times": {"this_property": ["HSE06 single point with band energies (44 atoms, 8 k-points, bands at 4 k-points): 25 s on 32 vCPUs (AMD EPYC).", "r²SCAN single point with independent-particle optics (44 atoms, 45 k-points, 335 bands, k·p interpolation between the k-points): 60 s on 16 vCPUs (AMD EPYC).", "r²SCAN single point with independent-particle optics (44 atoms, 45 k-points, 1 k-point for the optics, 135 empty bands): 34 s on 16 vCPUs (AMD EPYC).", "Together these used 38 vCPU-minutes."]}}